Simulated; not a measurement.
{"formula": "BaAuSi", "space_group": "P2_13", "property": "plasma frequency and Fermi velocity", "method": {"name": "r²SCAN", "program": "The DFT code and BoltzTraP2 26.3.1", "known_error": "In our tests on 28 metals, its plasma frequencies missed the measured ones by 13% in the median and were mostly too high, most of all in the magnets Fe and FeSn, at 1.7 and 2.6 times the measured."}, "notes": ["BoltzTraP2 interpolated the bands from 121 irreducible k-points. The sums over the Fermi surface are at 300 K, without spin–orbit coupling. The plasma frequency is Drude's, unscreened. All electrons are taken to have one mean free path λ, which isn't calculated. Correlations that make electrons heavier are left out."], "structure": {"cell": {"a": 6.824}, "sites": [["Ba", "4a", 0.1123, 0.1123, 0.1123], ["Au", "4a", 0.4005, 0.4005, 0.4005], ["Si", "4a", 0.8309, 0.8309, 0.8309]], "relaxed_in": "r²SCAN", "starting_structure": "a calculated one from the Alexandria database"}, "values": {"plasma_frequency_eV": 1.62, "rms_fermi_velocity_1e5_m_per_s": 2.86, "resistivity_times_mean_free_path_1e-16_ohm_m2": 56.8}, "ground_state": {"method": "r²SCAN", "program": "dft", "energy_above_hull_meV_per_atom": 13, "magnetic_order": "none"}, "notes_on_the_results": {"notes": ["On their own k-mesh, these sums have 0.32 states per eV and atom at the Fermi level."]}, "run_times": {"this_property": ["r²SCAN single point with band energies (12 atoms, 128 k-points, bands at 22 k-points): 18 s on 4 vCPUs (AMD EPYC).", "r²SCAN single point with band energies, 4 runs (12 atoms, 128 k-points): from 13 s (bands at 48 k-points) to 37 s (bands at 320 k-points) on 16 vCPUs (AMD EPYC), summing to 1.7 min.", "BoltzTraP2, band interpolation and Boltzmann transport, 3 runs (12 atoms, 8 bands): from 2 s (22 irreducible k-points) to 3 s (121 irreducible k-points) on 4 vCPUs (Intel Xeon), summing to 8 s.", "Together these used 29 vCPU-minutes."]}}